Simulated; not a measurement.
{"material": "amorphous Al₀.₇Ti₀.₃O₁.₆₅ on monolayer WS₂", "family": "amorphous insulators on monolayer channels", "design": {"channel": "WS2", "host": "Al", "guest": "Ti", "share": 0.3, "nitrogen": 0}, "what": "one cell of amorphous Al₀.₇Ti₀.₃O₁.₆₅", "formula": "Al30Ti13O71", "method": "Quenched from the melt with the learned potential PET-MAD, which also gave the vibrations, and relaxed with its cell in r²SCAN (our DFT code). The gap with vibrations is from one snapshot, so its difference from the gap at rest is noisy. A gap is at Γ. It passes over one filled level for every 20 anions, and up to as many empty ones that are spread over fewer than ten atoms. The optical permittivity is from r²SCAN in VASP.", "check_against_measurements": {"summary": "This method failed its check, against 20 barriers for holes by photoemission on MoS₂ and WS₂ of one or more layers. A change of insulator was 1.31 eV off (root mean square), where 0.5 was allowed and predicting no change gives 1.28. The values were 1.0 eV off, and the worst, one each of TiO₂ and ZnO, 2.5 eV. Three changes of channel on silica were 0.95 eV off, against 0.57. Six conduction edges by internal photoemission were from 0.4 eV too low to 1.4 eV too high. These figures are from before hydrogen was tethered to the anions in the melt. The channel's gap, which the barrier for electrons subtracts, is unchecked, as are the density, the permittivity and the bonds.", "properties": {}}, "caveats": ["By our own rule, a cell is partly crystallised if its cations' strongest Bragg peak is over half a perfect crystal's. Glassy ones have 0.15 to 0.4 of it, and some lie between.", "The hybrid's gaps of these glasses can miss those of real films by about 2 eV either way. Silica's is 9.9 eV against a measured 8.9 (Afanas'ev and Stesmans, 2000)."], "quench_ps": 14.1, "partly_crystallised": false, "density_g_cm3": 3.136, "optical_permittivity_zz": 3.338, "gap_ev": {"r2scan": 3.48, "hse06": 4.801, "dielectric_dependent_pbe0": 6.091, "dielectric_dependent_pbe0_with_vibrations": 6.02}, "cations": {"Al": {"anions_around": 4.567, "median_bond_angstrom": 1.807}, "Ti": {"anions_around": 5.385, "median_bond_angstrom": 1.944}}, "largest_force_left_ev_angstrom": 0.042, "structure_from_learned_potential": {"lattice_angstrom": [[11.114, 0.0, 0.0], [0.0, 11.114, 0.0], [0.0, 0.0, 11.114]], "sites_fractional": [["Al", 0.8162, 0.5365, 0.2026], ["O", 0.1042, 0.3097, 0.6554], ["O", 0.9429, 0.4538, 0.1574], ["O", 0.3891, 0.2942, 0.9876], ["O", 0.0484, 0.593, 0.3582], ["O", 0.6782, 0.8731, 0.6086], ["Al", 0.2086, 0.6267, 0.3083], ["Al", 0.9164, 0.6219, 0.4471], ["O", 0.9835, 0.2112, 0.8201], ["Ti", 0.0481, 0.4356, 0.2897], ["O", 0.0281, 0.4636, 0.7915], ["O", 0.6063, 0.3486, 0.9855], ["Ti", 0.3519, 0.8244, 0.4756], ["Ti", 0.8588, 0.8209, 0.5995], ["O", 0.5186, 0.7997, 0.453], ["O", 0.5196, 0.4638, 0.785], ["O", 0.6495, 0.1198, 0.5908], ["Ti", 0.5819, 0.9708, 0.5144], ["O", 0.7304, 0.2732, 0.777], ["O", 0.3981, 0.1684, 0.4058], ["Al", 0.5668, 0.7196, 0.9575], ["Al", 0.106, 0.3176, 0.8294], ["O", 0.9055, 0.5307, 0.5867], ["O", 0.7356, 0.0066, 0.1239], ["Al", 0.0274, 0.1295, 0.2929], ["Al", 0.5796, 0.4634, 0.0874], ["O", 0.514, 0.3781, 0.3476], ["O", 0.867, 0.3621, 0.9605], ["O", 0.0992, 0.0001, 0.7646], ["O", 0.1653, 0.7507, 0.2132], ["O", 0.7251, 0.247, 0.3655], ["O", 0.689, 0.4447, 0.1978], ["O", 0.419, 0.975, 0.541], ["O", 0.1139, 0.1334, 0.4266], ["Al", 0.1821, 0.9055, 0.2275], ["Al", 0.758, 0.5001, 0.628], ["O", 0.6471, 0.611, 0.6031], ["O", 0.0408, 0.3782, 0.4543], ["O", 0.8255, 0.7852, 0.7577], ["Al", 0.2379, 0.0892, 0.7701], ["Al", 0.6368, 0.6901, 0.4617], ["O", 0.6919, 0.8259, 0.9611], ["Ti", 0.2872, 0.0798, 0.4681], ["O", 0.2694, 0.9329, 0.367], ["O", 0.1404, 0.722, 0.7737], ["O", 0.6207, 0.5865, 0.0041], ["Al", 0.5325, 0.2044, 0.0147], ["Al", 0.4458, 0.526, 0.3009], ["O", 0.3172, 0.4997, 0.4001], ["O", 0.3654, 0.6622, 0.2452], ["Al", 0.8366, 0.2054, 0.9047], ["Al", 0.6718, 0.4206, 0.3652], ["Al", 0.7509, 0.2315, 0.5246], ["Ti", 0.3144, 0.4973, 0.5607], ["O", 0.3036, 0.9577, 0.8473], ["Al", 0.6502, 0.9889, 0.9855], ["O", 0.4017, 0.6225, 0.6152], ["O", 0.5604, 0.7264, 0.7976], ["Al", 0.194, 0.8703, 0.7656], ["Al", 0.6746, 0.8389, 0.7707], ["Al", 0.148, 0.7117, 0.5883], ["O", 0.2237, 0.6543, 0.9991], ["Al", 0.8964, 0.4917, 0.8762], ["O", 0.7634, 0.502, 0.7891], ["O", 0.0413, 0.2702, 0.2268], ["O", 0.2824, 0.9067, 0.1059], ["O", 0.5627, 0.1926, 0.1816], ["O", 0.8209, 0.0585, 0.8019], ["O", 0.6799, 0.1441, 0.9488], ["O", 0.793, 0.7317, 0.4579], ["O", 0.1609, 0.5517, 0.6047], ["O", 0.259, 0.4686, 0.8421], ["O", 0.4947, 0.0378, 0.0156], ["O", 0.2424, 0.2304, 0.8283], ["O", 0.2453, 0.8402, 0.6185], ["O", 0.3586, 0.3634, 0.64], ["Al", 0.0501, 0.239, 0.5261], ["O", 0.6033, 0.9735, 0.817], ["Ti", 0.6298, 0.1344, 0.766], ["Ti", 0.1421, 0.5937, 0.8819], ["Ti", 0.8568, 0.7522, 0.0036], ["O", 0.3106, 0.2592, 0.2052], ["O", 0.8739, 0.0868, 0.2758], ["O", 0.5877, 0.5791, 0.3642], ["Ti", 0.3718, 0.3481, 0.8046], ["O", 0.1866, 0.4818, 0.2138], ["O", 0.8233, 0.6813, 0.1414], ["O", 0.9307, 0.8858, 0.036], ["O", 0.9021, 0.1949, 0.5736], ["O", 0.0651, 0.0061, 0.2027], ["O", 0.8256, 0.5155, 0.3604], ["O", 0.7053, 0.384, 0.5372], ["Al", 0.3808, 0.9355, 0.9883], ["Al", 0.9792, 0.3113, 0.0768], ["O", 0.2356, 0.7096, 0.4485], ["O", 0.6354, 0.0093, 0.367], ["Ti", 0.9478, 0.0799, 0.7138], ["O", 0.4348, 0.7832, 0.011], ["Al", 0.4507, 0.2512, 0.2839], ["O", 0.4312, 0.4646, 0.1454], ["Al", 0.3049, 0.7372, 0.1146], ["Al", 0.5267, 0.6025, 0.7069], ["Ti", 0.2843, 0.3667, 0.0964], ["Al", 0.652, 0.3977, 0.8447], ["O", 0.1201, 0.3467, 0.999], ["O", 0.9168, 0.1598, 0.0437], ["O", 0.9984, 0.7364, 0.5474], ["O", 0.2573, 0.1146, 0.6189], ["Al", 0.905, 0.0192, 0.1238], ["O", 0.4932, 0.2097, 0.7995], ["O", 0.959, 0.6256, 0.937], ["Ti", 0.7024, 0.1119, 0.2609], ["Al", 0.0398, 0.4511, 0.6173], ["O", 0.9232, 0.9639, 0.5917]]}, "structure_after_r2scan": {"lattice_angstrom": [[10.946, 0.164, -0.28], [0.164, 11.168, 0.225], [-0.28, 0.225, 11.137]], "sites_fractional": [["Al", 0.8091, 0.536, 0.1949], ["O", 0.0958, 0.3029, 0.663], ["O", 0.9363, 0.4523, 0.1529], ["O", 0.3843, 0.2836, 0.9998], ["O", 0.0431, 0.5954, 0.3525], ["O", 0.6725, 0.8786, 0.6092], ["Al", 0.2033, 0.6286, 0.3061], ["Al", 0.9105, 0.624, 0.4416], ["O", 0.9772, 0.2078, 0.8267], ["Ti", 0.0468, 0.438, 0.2896], ["O", 0.0324, 0.4611, 0.7947], ["O", 0.5978, 0.3454, 0.984], ["Ti", 0.3547, 0.8134, 0.484], ["Ti", 0.8508, 0.8168, 0.6026], ["O", 0.5135, 0.8006, 0.4394], ["O", 0.5215, 0.4693, 0.7812], ["O", 0.6456, 0.1251, 0.5901], ["Ti", 0.578, 0.9834, 0.5113], ["O", 0.7225, 0.2779, 0.779], ["O", 0.4322, 0.1342, 0.4092], ["Al", 0.5689, 0.7181, 0.955], ["Al", 0.0991, 0.3087, 0.8362], ["O", 0.9035, 0.5274, 0.5818], ["O", 0.7415, 0.0013, 0.1273], ["Al", 0.0356, 0.1272, 0.2972], ["Al", 0.5696, 0.4587, 0.0818], ["O", 0.5132, 0.369, 0.346], ["O", 0.86, 0.364, 0.9572], ["O", 0.1088, 0.0178, 0.7505], ["O", 0.1619, 0.757, 0.2094], ["O", 0.7276, 0.2421, 0.3629], ["O", 0.6833, 0.443, 0.1955], ["O", 0.42, 0.956, 0.5584], ["O", 0.1217, 0.1308, 0.4356], ["Al", 0.1909, 0.9069, 0.2279], ["Al", 0.7567, 0.4958, 0.6238], ["O", 0.6434, 0.6103, 0.5971], ["O", 0.0502, 0.3809, 0.4569], ["O", 0.8238, 0.7826, 0.7644], ["Al", 0.2526, 0.0992, 0.7669], ["Al", 0.6289, 0.6866, 0.4507], ["O", 0.6924, 0.8253, 0.9598], ["Ti", 0.3012, 0.0721, 0.4754], ["O", 0.274, 0.93, 0.3704], ["O", 0.1385, 0.7329, 0.7702], ["O", 0.619, 0.5766, 0.9936], ["Al", 0.5325, 0.1993, 0.0171], ["Al", 0.4397, 0.5164, 0.297], ["O", 0.3154, 0.4968, 0.3995], ["O", 0.361, 0.6562, 0.2451], ["Al", 0.8341, 0.2033, 0.905], ["Al", 0.6717, 0.4196, 0.3611], ["Al", 0.7486, 0.2292, 0.5214], ["Ti", 0.3105, 0.5193, 0.5557], ["O", 0.3093, 0.9582, 0.8446], ["Al", 0.6533, 0.9867, 0.9865], ["O", 0.4014, 0.6455, 0.6095], ["O", 0.5604, 0.7315, 0.7946], ["Al", 0.1956, 0.8794, 0.7573], ["Al", 0.6719, 0.8449, 0.7717], ["Al", 0.1416, 0.7185, 0.5877], ["O", 0.2209, 0.6632, 0.9984], ["Al", 0.9014, 0.4934, 0.8753], ["O", 0.7653, 0.5048, 0.7838], ["O", 0.0397, 0.2706, 0.2339], ["O", 0.288, 0.9069, 0.107], ["O", 0.5655, 0.1857, 0.1829], ["O", 0.8191, 0.0598, 0.8039], ["O", 0.6788, 0.1422, 0.9482], ["O", 0.7825, 0.7324, 0.4533], ["O", 0.1571, 0.5578, 0.6129], ["O", 0.2673, 0.477, 0.8588], ["O", 0.4979, 0.0339, 0.0168], ["O", 0.2449, 0.2356, 0.8305], ["O", 0.2323, 0.8488, 0.6101], ["O", 0.3458, 0.3848, 0.6456], ["Al", 0.0551, 0.2389, 0.5276], ["O", 0.6014, 0.9796, 0.8147], ["Ti", 0.6236, 0.1411, 0.7656], ["Ti", 0.143, 0.601, 0.8802], ["Ti", 0.8652, 0.7554, 0.9958], ["O", 0.3107, 0.2569, 0.2197], ["O", 0.8831, 0.0797, 0.282], ["O", 0.5824, 0.5718, 0.3607], ["Ti", 0.3721, 0.3585, 0.8086], ["O", 0.1801, 0.4831, 0.2123], ["O", 0.8228, 0.679, 0.1277], ["O", 0.9345, 0.8875, 0.0361], ["O", 0.9043, 0.191, 0.5705], ["O", 0.0736, 0.0124, 0.2016], ["O", 0.824, 0.5169, 0.3535], ["O", 0.7074, 0.3825, 0.5309], ["Al", 0.3844, 0.9331, 0.9905], ["Al", 0.9748, 0.3095, 0.0814], ["O", 0.2307, 0.7031, 0.4516], ["O", 0.6507, 0.0017, 0.3706], ["Ti", 0.9435, 0.0831, 0.7139], ["O", 0.438, 0.7793, 0.0131], ["Al", 0.4594, 0.2376, 0.29], ["O", 0.423, 0.464, 0.1398], ["Al", 0.3036, 0.7385, 0.1143], ["Al", 0.5307, 0.6103, 0.7045], ["Ti", 0.2811, 0.3592, 0.0983], ["Al", 0.6591, 0.4055, 0.8535], ["O", 0.1163, 0.3368, 0.0042], ["O", 0.9137, 0.1608, 0.0501], ["O", 0.9889, 0.7365, 0.5412], ["O", 0.2853, 0.1282, 0.6188], ["Al", 0.9105, 0.0163, 0.128], ["O", 0.4835, 0.2124, 0.8], ["O", 0.9663, 0.6243, 0.9338], ["Ti", 0.7116, 0.1049, 0.2637], ["Al", 0.0435, 0.4499, 0.6194], ["O", 0.916, 0.9568, 0.6054]]}, "run_times": ["r²SCAN and HSE06 on the channel in our DFT code, 2 runs (3 to 12 atoms): 22 to 28 s each on 16 vCPUs (AMD EPYC, Intel Xeon).", "melt, quench and vibrations of the glass with PET-MAD, 6 runs (114 atoms): 2,612 to 3,048 s each on 4 vCPUs (AMD EPYC).", "r²SCAN relaxation of the glass in our DFT code, 6 runs (114 atoms): 104 to 600 s each on 16 vCPUs (AMD EPYC, Intel Xeon).", "levels of the glass in our DFT code, once with HSE06 and twice with dielectric-dependent PBE0, 6 runs (114 atoms): 201 to 953 s each on 16 vCPUs (AMD EPYC).", "melt and quench of the film with PET-MAD, 16 runs (142 atoms): 2,264 to 2,552 s each on 4 vCPUs (AMD EPYC).", "relaxation of the sheet on the film with PET-MAD and D3, 16 runs (178 atoms): 269 to 775 s each on 4 vCPUs (AMD EPYC, Intel Xeon).", "r²SCAN+rVV10 relaxation of the stack in our DFT code, 16 runs (178 atoms): 60 to 148 s each on 16 vCPUs (AMD EPYC, Intel Xeon)."]}